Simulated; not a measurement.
{"material": "amorphous Ge₄₁Se₅₉", "nominal_atomic_percent": {"Ge": 41.0, "Se": 59.0}, "how_its_cells_were_made": "A learned potential (a NEP) cooled 6 melts of about 100 atoms (starting temperature 1200 K) at 0.7 K/ps, under 0.3 GPa, and another, PET-MAD, annealed them. VASP, in r²SCAN+rVV10 without spin, then relaxed each glass's atoms and volume at 0 K. The melts were cooled under a load, which was chosen to bring six trial glasses near their measured densities. So fast a quench leaves more disorder than a real glass has, and the composition may really crystallise or unmix.", "cell": "Number 4 of 6. One cell's values scatter about the glass's.", "atoms_in_the_cell": {"Ge": 41, "Se": 59}, "structure": {"method": "A learned potential's quench, last relaxed in r²SCAN+rVV10 by our DFT code.", "cubic_cell_side_angstrom": 14.17, "positions_angstrom": {"Ge": [[10.12, 5.68, 3.39], [2.65, 1.83, 3.97], [9.52, 8.98, 12.94], [6.65, 1.53, 3.73], [6.13, 5.34, 9.94], [11.8, 0.61, 12.52], [11.37, 11.6, 0.45], [2.21, 6.54, 1.67], [14.12, 11.09, 8.05], [12.7, 9.65, 10.84], [2.66, 0.74, 6.21], [7.63, 1.92, 7.28], [11.56, 12.35, 3.46], [3.11, 6.04, 12.16], [13.23, 6.45, 13.35], [2.49, 11.27, 6.09], [3.68, 12.27, 12.76], [4.17, 0.93, 1.02], [3.32, 9.04, 0.15], [0.77, 9.93, 3.52], [9.42, 9.35, 4.81], [7.95, 7.76, 1.9], [2.45, 5.82, 4.12], [6.76, 8.94, 6.43], [8.42, 10.68, 9.28], [4.84, 8.63, 9.02], [6.25, 7.67, 12.7], [8.75, 0.26, 10.31], [4.73, 3.07, 3.41], [9.73, 0.2, 5.05], [10.7, 3.69, 0.12], [9.88, 4.14, 6.95], [9.79, 5.84, 10.84], [1.18, 7.47, 9.48], [0.77, 13.56, 10.89], [8.85, 1.02, 0.92], [0.64, 0.44, 7.71], [13.58, 4.52, 9.27], [2.15, 4.19, 6.83], [7.31, 11.55, 11.47], [1.68, 7.64, 5.83]], "Se": [[13.26, 11.9, 1.83], [11.33, 4.73, 5.17], [4.0, 2.54, 7.04], [4.48, 7.41, 1.39], [12.57, 9.39, 8.32], [5.25, 7.24, 6.92], [1.18, 3.76, 4.26], [5.99, 13.97, 2.17], [9.56, 12.8, 8.83], [4.21, 11.18, 0.65], [10.55, 1.76, 10.86], [7.73, 10.39, 13.57], [14.15, 6.32, 7.66], [2.36, 5.28, 10.09], [4.12, 0.43, 12.89], [4.79, 5.27, 4.18], [12.1, 0.29, 4.31], [8.99, 2.02, 3.38], [10.2, 9.18, 10.69], [11.07, 10.97, 5.37], [6.77, 1.24, 9.35], [7.51, 4.21, 6.63], [10.07, 1.69, 7.18], [7.77, 13.74, 12.31], [6.67, 0.35, 5.8], [4.95, 11.44, 10.96], [10.98, 5.34, 8.66], [13.24, 7.08, 10.95], [5.32, 5.22, 12.47], [4.74, 3.21, 1.03], [3.15, 9.57, 4.54], [14.05, 1.21, 12.18], [9.01, 8.14, 6.8], [1.13, 8.69, 1.13], [2.27, 10.53, 8.35], [11.4, 12.44, 12.42], [11.53, 9.27, 0.0], [8.13, 4.13, 10.6], [9.64, 12.12, 2.02], [1.55, 5.2, 13.81], [11.87, 4.48, 12.39], [10.38, 8.09, 2.97], [11.75, 5.06, 1.76], [0.1, 2.86, 7.44], [7.84, 5.56, 3.1], [5.92, 10.63, 7.85], [8.66, 6.83, 13.64], [13.14, 12.65, 9.61], [1.41, 11.74, 12.32], [0.19, 11.87, 5.77], [2.04, 0.61, 2.0], [8.42, 3.35, 0.03], [11.49, 1.4, 0.63], [7.18, 9.97, 4.28], [7.0, 7.75, 10.26], [4.03, 12.98, 5.72], [2.39, 0.37, 9.54], [3.13, 8.46, 12.01], [13.86, 7.94, 4.38]]}}, "density": {"method": "The volume that VASP's r²SCAN+rVV10 gave after the learned potential's quench.", "known_error": "It was about 4% under the measured density in 32 chalcogenide glasses and films.", "g_per_cm3": 4.46}, "thermal_conductivity": {"method": "Calculated by the harmonic theory of Allen and Feldman, in r²SCAN+rVV10 without spin, by our plane-wave PAW DFT code. That relaxed the cell's atoms again at its volume, to 0.003 eV/Å, and found its force constants by perturbation theory, at 300 eV and Γ. They were interpolated to 4×4×4 wavevectors, with the long-ranged forces of the Born charges. A mode's diffusivity sums its couplings to the others by the heat flux, and we gave that sum's delta function a Gaussian's standard deviation of 0.41 meV, which is four spacings of the lower half of the modes. The modes have Bose–Einstein statistics, and the structure is frozen at every temperature. Anharmonicity, the long free paths of sound waves, any electrons' heat and a film's interfaces are left out.", "known_error": "It usually reads low, and it failed its check on changes. For about 35 chalcogenide glasses and films at room temperature, it gave a median of about 0.75 of the measured value, and 0.6 to 1.15 for eight in ten. Most bulk selenides read about 0.7, as did Ge₂Sb₂Te₅, the best-measured film, while one laboratory's films and two Te-rich glasses mostly read high. It followed the changes among bulk Ge–Ga–Se glasses, but among like tellurides it did worse than assuming none. Other temperatures are unchecked, and many such glasses soften or crystallise below 600 K.", "at_300_k_w_per_m_k": 0.179, "along_x_y_and_z_at_300_k_w_per_m_k": [0.148, 0.17, 0.221], "by_temperature_w_per_m_k": {"100 K": 0.158, "150 K": 0.17, "200 K": 0.175, "250 K": 0.178, "300 K": 0.179, "400 K": 0.181, "500 K": 0.182, "600 K": 0.182}}, "dielectric_response": {"method": "Perturbation theory in r²SCAN+rVV10 by our DFT code, on one shifted k-point, with the ions' part from the harmonic modes at Γ. One soft mode can dominate that part in a cell.", "known_error": "These weren't checked against measurements, and defect levels in a quenched cell's gap can inflate them. In 99 chalcogenide cells the electronic constant was a median 6% above that of a method in VASP, and the static one 9%. In this cell, the program warned that the k-points may be too few for this response.", "electronic_dielectric_constant": 8.33, "static_dielectric_constant": 13.9, "mean_born_charges_e": {"Ge": 2.31, "Se": -1.6}}, "run_times": ["r²SCAN+rVV10 relaxation, perturbation theory with a field and Allen–Feldman sums in our DFT code (100 atoms): 1,214 s on 16 vCPUs (AMD EPYC)."]}